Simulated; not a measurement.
{"formula": "Sr2Si5N8", "space_group": "Pmn2_1", "property": "the gap and the moments in a hybrid functional", "method": {"name": "a hybrid functional, starting from the crystal as relaxed in r²SCAN", "program": "dft", "settings": {"hybrid": "B3LYP"}, "run_in": "B3LYP", "as_run": ["The DFT code calculated the crystal as relaxed in r²SCAN, with no atom moved, in B3LYP, which has 20% exact exchange at every range, with parameters fitted to molecules."], "in_general": "Bands and any moments are made self-consistent in the hybrid from the ground state's magnetic order, with atoms held and without spin–orbit coupling. The less a crystal screens, the more exact exchange it needs. In our tests against 125 nonmagnetic solids' measured gaps, HSE06 was mostly nearer where PBE0 gave under 5 eV, which averaged 0.5 too wide. PBE0 was nearer above. Beyond 6.5 eV both fell short. The DFT code gives the levels and the moments, and our own scripts find the band edges among them."}, "notes": ["The DFT code calculated the crystal as relaxed in r²SCAN, with no atom moved, in B3LYP, which has 20% exact exchange at every range, with parameters fitted to molecules."], "structure": {"cell": {"a": 5.707, "b": 6.834, "c": 9.331}, "sites": [["Sr", "2a", 0, 0.117, 0], ["Sr", "2a", 0, 0.1285, 0.3682], ["Si", "2a", 0, 0.5801, 0.9071], ["Si", "2a", 0, 0.5982, 0.4663], ["Si", "2a", 0, 0.9453, 0.6907], ["Si", "4b", 0.2482, 0.6672, 0.1854], ["N", "2a", 0, 0.414, 0.5951], ["N", "2a", 0, 0.5746, 0.0965], ["N", "2a", 0, 0.8093, 0.8462], ["N", "2a", 0, 0.8255, 0.5299], ["N", "4b", 0.2473, 0.0872, 0.6964], ["N", "4b", 0.2494, 0.5559, 0.3573]], "relaxed_in": "r²SCAN", "starting_structure": "a calculated one from the Materials Project"}, "values": {"band_gap_by_B3LYP_in_eV": 4.9}, "notes_on_the_results": {"notes": ["Band gap (B3LYP): 4.90 eV, indirect, from a point near k = (0, 0.2, 0) to Γ. At their nearest, the two edges' k-points lie 0.18 Å⁻¹ apart. The least direct gap is 4.95 eV, at Γ. r²SCAN's own gap is 3.73 eV, from a point near k = (0, 0.2, 0) to the zone-boundary point k = (0, 0.5, 0), and its least direct gap is 3.76 eV. Here k is in the reciprocal axes of the conventional cell."]}, "run_times": {"this_calculation": ["B3LYP single point with band energies (30 atoms, 18 k-points, bands at 8 k-points): 27 s on 16 vCPUs (AMD EPYC)."]}}